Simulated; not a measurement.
{"formula": "LiI", "space_group": "Fm-3m", "property": "the optical frequencies, with the atoms that move in each", "method": {"name": "lattice dynamics at Γ, starting from the crystal as relaxed in PBE", "program": "our DFT code", "run_in": "PBE", "as_run": ["Our DFT code calculated the vibrations at Γ by perturbation theory in PBE, for the relaxed crystal."], "in_general": "The harmonic frequencies at the zone centre of the primitive cell are calculated in the ground state's own method and magnetic order, for a metal or an insulator. They leave out the longitudinal shift, anharmonicity and the rest of the zone, so they can't show that a crystal is stable. Against 15 or more crystals' measurements, r²SCAN's and HSE06's highest frequency was typically 2 or 3% off, more if soft. Our DFT code gives the force constants, or VASP the forces on displaced atoms, from which our own scripts take them. The scripts impose the crystal's symmetry and the acoustic sum rule, and find the modes."}, "notes": ["Our DFT code calculated the vibrations at Γ by perturbation theory in PBE, for the relaxed crystal."], "values": {"lowest_optical_vibration_at_Γ_in_cm⁻¹": 117, "highest_vibration_at_Γ_without_the_longitudinal_shift_in_cm⁻¹": 117}, "structure": {"cell": {"a": 6.019}, "sites": [["Li", "4a", 0, 0, 0], ["I", "4b", 0.5, 0.5, 0.5]], "relaxed_in": "PBE", "starting_structure": "a measured one from the Crystallography Open Database"}, "notes_on_the_results": {"notes": ["Optical vibrations at Γ in cm⁻¹: 117 (×3). Its kinetic energy is 95% Li. In a polar crystal these are the transverse frequencies.", "Each element's frequency in cm⁻¹, if one of its atoms moved in every primitive cell, all in step, with the other atoms held, as a root mean square over sites and directions: Li 114 and I 27. The root mean square of all the frequencies at Γ, with the three acoustic ones as zero, is 83 cm⁻¹."]}, "run_times": {"this_calculation": ["Our DFT code, PBE DFPT Γ-point phonons with their ground state (2 atoms, 6×6×6 k-mesh): 2 s on 4 vCPUs (Intel Xeon)."]}}